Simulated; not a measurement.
{"formula": "LaNb3O9", "space_group": "P2_1/m", "property": "relaxed structure and formation energy", "method": {"name": "r²SCAN", "program": "dft", "known_error": "On oxides and halides in our tests, it missed measured formation enthalpies by 0.07 eV per atom and volumes by 1% on average. Its competing phases and elements may have used any of our builds. Put on one zero, their energies agreed within 0.13 meV per atom in nine of ten, but about one magnetic run in fifty ended in another state."}, "notes": ["A learned potential took the relaxation's first steps, and DFT finished it. No distortion of lower symmetry was looked for, except any that an order of spins or orbitals brings, so the crystal may be unstable against one.", "The hull is built from a list of measured and predicted phases of these elements, in the same method. Most of those were relaxed by a learned potential and then loosely by DFT, which in a few left the potential's cell as it was.", "In our tests the cohesive energies of 22 transition metals missed by 0.4 eV per atom on average, and a compound carries its elements' errors in proportion.", "A label such as Nb1 counts that element's sites, in the structure's order.", "The formation energy is relative to double hcp La, bcc Nb and O₂ molecules.", "In a wide-gap oxide of Ti, V, Nb, Ta, Mo or W, the gap in r²SCAN is typically 0 to 15% below the measured edge of absorption, by our tests."], "structure": {"cell": {"a": 5.479, "b": 7.592, "c": 8.216, "beta": 91.99}, "sites": [["La", "2e", 0.033, 0.25, 0.4358], ["Nb", "2a", 0, 0, 0], ["Nb", "4f", 0.4774, 0.0079, 0.7014], ["O", "2e", 0.08, 0.25, 0.9868], ["O", "2e", 0.3599, 0.25, 0.6636], ["O", "2e", 0.4487, 0.25, 0.3105], ["O", "4f", 0.157, 0.5511, 0.7879], ["O", "4f", 0.2692, 0.5357, 0.4658], ["O", "4f", 0.3156, 0.5468, 0.1219]], "relaxed_in": "r²SCAN", "before_relaxation": {"source": "a calculated one from the Alexandria database", "space_group": "P2_1/m", "cell": {"a": 5.514, "b": 7.68, "c": 8.363, "beta": 91.9}, "sites": [["La", "2e", 0.0341, 0.25, 0.4362], ["Nb", "2a", 0, 0, 0], ["Nb", "4f", 0.4779, 0.0078, 0.7003], ["O", "2e", 0.0811, 0.25, 0.9852], ["O", "2e", 0.3555, 0.25, 0.6617], ["O", "2e", 0.4438, 0.25, 0.3119], ["O", "4f", 0.1562, 0.5537, 0.7881], ["O", "4f", 0.2656, 0.5369, 0.4659], ["O", "4f", 0.3171, 0.5471, 0.1224]]}}, "values": {"formation_energy_eV_per_atom": -3.14, "energy_above_hull_meV_per_atom": 0, "cohesive_energy_eV_per_atom": 6.89, "band_gap_eV": 3.07, "gap_is_direct": false, "least_direct_gap_eV": 3.1, "density_g_per_cm3": 5.46, "volume_Å3_per_atom": 13.14, "magnetic_order": "none", "dimensions_of_bonding": 3, "is_polar": false, "nearest_neighbours_Å": {"Nb–O": 1.83, "La–O": 2.48}, "neighbours": {"La": "8 O at 2.48 to 2.57 Å [1 more O at 3.33 Å]", "Nb1 and Nb2": "6 O at 1.83 to 2.24 Å [NbO₆ octahedron, uneven bonds, angles 76 to 107°]", "O1 and O6": "2 Nb at 1.83 to 2.00 Å (150 to 153° apart)", "O2, O3 and O4": "2 Nb at 1.97 to 2.01 Å (133 to 156° apart) and 1 La at 2.53 to 2.57 Å", "O5": "2 Nb at 2.00 and 2.24 Å (104° apart) and 2 La at 2.48 and 2.53 Å"}, "shortest_distances_of_other_pairs_Å": {"Nb–Nb": 3.33, "La–Nb": 3.54, "La–La": 3.96}, "lowest_mixture_of_other_formulas": [{"formula": "LaNb7O19", "space_group": "P321", "share_of_atoms": 0.692, "formation_energy_eV_per_atom": -3.012, "structure_is_from": "the Materials Project"}, {"formula": "LaNbO4", "space_group": "C2/c", "share_of_atoms": 0.308, "formation_energy_eV_per_atom": -3.424, "structure_is_from": "the Materials Project"}], "energy_above_that_mixture_meV_per_atom": -2}, "measured": ["Measured on LaNb3O9 (perovskite): band gap 3.22 eV."], "notes_on_the_results": {"notes": ["Through its 8 O, La shares edges with 2 La and 6 Nb, and corners with 4 Nb. Through its 6 O, Nb1 shares corners with 2 La and 6 Nb (Nb–O–Nb 133 to 153°). Through its 6 O, Nb2 shares edges with 3 La and 1 Nb, and corners with 1 La and 4 Nb (Nb–O–Nb 133 to 156°).", "Another structure of this formula, one from the Materials Project in space group C2, lies 25 meV per atom above the crystal.", "The relaxed crystal is itself among the listed phases, one from Alexandria.", "No moments survive from a start with parallel spins.", "The band gap is indirect, from a point near k = (0.13, 0.17, −0.17) to the zone-boundary point k = (0, 0, 0.5). The least direct gap lies at the zone-boundary point k = (0, 0, 0.5). Here k is in the reciprocal axes of the conventional cell."]}, "run_times": {"relaxation_and_ground_state": ["The learned potential PET-MAD, first guess at the structure, which DFT may not use (26 atoms): 16 s on 4 vCPUs (AMD EPYC).", "r²SCAN single point (26 atoms, 24 k-points, spin-polarised): 16 s on 4 vCPUs (AMD EPYC).", "r²SCAN single point (26 atoms, 112 k-points): 12 s on 16 vCPUs (AMD EPYC).", "r²SCAN relaxation (26 atoms, 24 k-points, 6 steps): 8 s on 16 vCPUs (AMD EPYC).", "r²SCAN single point with band energies, 2 runs (26 atoms, 24 k-points): 10 s (bands at 44 k-points) and 12 s (bands at 74 k-points) on 16 vCPUs (AMD EPYC).", "r²SCAN single point with band energies (26 atoms, 24 k-points, bands at 15 k-points): 14 s on 4 vCPUs (AMD EPYC).", "Together these used 14 vCPU-minutes."]}}